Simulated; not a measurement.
{"formula": "CaCu3Ga2Ru2O12", "space_group": "Pn-3", "property": "orbital make-up of the electronic states", "method": {"name": "r²SCAN+U (U = 3 eV on Cu), with Löwdin's projections of the states", "program": "our DFT code", "known_error": "In our tests on eleven compounds of Cr to Ni, VASP's U, which acts on other orbitals than our DFT code's, gave the d states 1 to 9 points more of the valence edge, in one made the lowest empty state another band's, and moved the d states' centre up by up to 0.4 eV and the anion's p down by up to 0.6 in the five where those were compared, while another choice of orbitals often changes a share by 10 to 60% of itself."}, "notes": ["Our DFT code projects the states on free atoms' orbitals, made orthogonal by Löwdin's method, and our own script averages over energy, so counts and shares are approximate.", "A shell's centre is the mean energy of the middle 80% of its filled states, over all its element's atoms, and its marks are the means around their 10% and 90% points. Its count includes its share of the bonds, so a formally empty shell has one too.", "What a shell has below the lowest energy that is counted, as in the 2s bands of N, O and F, is left out, so its count can be short.", "Energies are from the valence-band top, and states are counted down to −12 eV, or −17 for Ga 4s. A shell may have gaps between its marks, so its centre is a mean and needn't be a level. Weight in a distant band can pull a mark far out, and the centre too.", "The U lowers the filled states of the shell that it acts on and raises the empty ones, so these figures depend on its size.", "The shares of the highest filled and the lowest empty state are means over any states that are degenerate with them. Those within 0.3 eV can differ, since a flatter band nearby can outweigh that state.", "The rest of the states lies in shells that aren't named, such as most elements' outer s, or in no orbital, as between the atoms. Most metals' empty p shells aren't projected on, so their neighbours' counts and shares take in part of that weight.", "The empty d shell of Ca is projected on for the shares, and not for the counts.", "The d shell of Ca is wide enough to take in part of the neighbours' states, so its weight in the filled states can be too high.", "The remaining notes are on the crystal's structure and ground state.", "r²SCAN+U can choose the wrong magnetic order, or give one to a crystal that really has none.", "Where Cu is beyond divalent, the gap and the moments can be false: r²SCAN with a U gave both to LaCuO₃, whose films are paramagnetic metals (Wang et al., arXiv:2504.07369, 2025)."], "caution": "The crystal's structure or ground state is in some doubt; see the notes after the results.", "values": {"filled_shells": {"Cu 3d": {"electrons_per_atom": 9.2, "centre_eV": -3.81, "lower_mark_eV": -6.0, "upper_mark_eV": -2.0}, "Ga 4s": {"electrons_per_atom": 0.5, "centre_eV": -7.23, "lower_mark_eV": -8.2, "upper_mark_eV": -3.6}, "Ga 4p": {"electrons_per_atom": 0.7, "centre_eV": -5.28, "lower_mark_eV": -6.9, "upper_mark_eV": -2.4}, "Ru 4d": {"electrons_per_atom": 5.6, "centre_eV": -4.46, "lower_mark_eV": -7.0, "upper_mark_eV": -0.8}, "O 2p": {"electrons_per_atom": 5.0, "centre_eV": -3.66, "lower_mark_eV": -6.7, "upper_mark_eV": -1.2}}, "shares_within_0.3_eV_of_the_valence_band_top_percent": {"O 2p": 63, "Ru 4d": 32, "Cu 3d": 2, "Ca 3d": 1, "the rest": 2}, "shares_within_0.3_eV_of_the_conduction_band_bottom_percent": {"Ru 4d": 65, "O 2p": 27, "Cu 3d": 1, "Ga 4p": 1, "Ca 3d": 1, "Ga 4s": 1, "the rest": 4}, "shares_of_the_highest_filled_state_percent": {"O 2p": 64, "Ru 4d": 33, "Ca 3d": 1, "Cu 3d": 1, "the rest": 2}, "shares_of_the_lowest_empty_state_percent": {"Ru 4d": 73, "O 2p": 17, "Ca 3d": 1, "Cu 3d": 1, "the rest": 7}, "other_spins_edge_below_the_valence_band_top_eV": 0.4, "other_spins_edge_above_the_conduction_band_bottom_eV": 0.91, "top_and_bottom_have_opposite_spins": true}, "structure": {"origin_choice": 2, "cell": {"a": 7.373}, "sites": [["Ca", "2a", 0.25, 0.25, 0.25], ["Cu", "6d", 0.25, 0.75, 0.75], ["Ga", "4b", 0, 0, 0], ["Ru", "4c", 0.5, 0.5, 0.5], ["O", "24h", 0.0548, 0.5726, 0.7516]], "relaxed_in": "r²SCAN+U (U = 3 eV on Cu)", "starting_structure": "a calculated one from the Alexandria database"}, "ground_state": {"method": "r²SCAN+U", "program": "our DFT code", "energy_above_hull_meV_per_atom": 0, "magnetic_order": "ferrimagnetic"}, "notes_on_the_results": {"notes": ["The remaining notes are on the crystal's structure and ground state.", "The electrons with a U may settle in several states, and this is the lowest that a search found in this cell.", "The crystal has moments on Ru, which has no U, and in our tests on such compounds the gap in r²SCAN+U was typically a third of HSE06's.", "The ground state leaves out spin–orbit coupling, which is strong on Ru, and can change or remove the moments, and with them the order and any gap."]}, "run_times": {"this_property": ["Our DFT code, r²SCAN+U single point with density of states, 2 runs (40 atoms, 4×4×4 k-mesh, 8×8×8 k-mesh for the density of states, spin-polarised): 2.4 to 2.7 min each on 16 vCPUs (Intel Xeon).", "Of these, the runs added for the analysis of the shells (methods run: r²SCAN+U) used 39 vCPU-minutes.", "Of these, the runs added for the analysis of the band edges (methods run: r²SCAN+U) used 44 vCPU-minutes.", "A calculation may also rest on runs that weren't added for it."]}}